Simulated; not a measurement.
{"formula": "Hf2V3Cr", "space_group": "R-3m", "property": "orbital make-up of the electronic states", "method": {"name": "r²SCAN, with Löwdin's projections of the states", "program": "our DFT code", "known_error": "In our tests on 61 crystals, our DFT code and VASP agreed within 0.05 eV on a centre and 1 point on a share nine times in ten, but another choice of orbitals often changes a share by 10 to 60% of itself, and typically moves a centre by 0.1 eV, or by 0.3 for an early metal's d and 0.7 for a metal's p."}, "notes": ["Our DFT code projects the states on free atoms' orbitals, made orthogonal by Löwdin's method, and our own script averages over energy, so counts and shares are approximate.", "A shell's centre is the mean energy of the middle 80% of its filled states, over all its element's atoms, and its marks are the means around their 10% and 90% points. Its count includes its share of the bonds, so a formally empty shell has one too.", "Energies are from the Fermi level, and states are counted down to −17 eV. A shell may have gaps between its marks, so its centre is a mean and needn't be a level. Weight in a distant band can pull a mark far out, and the centre too.", "Densities of states are of both spins, and are converged to about 5%, except beside narrow peaks and in dips. Those at the Fermi level are averaged over about 0.1 eV, so beside a steep edge they take in its tail.", "The rest of the states lies in shells that aren't named, such as most elements' outer s, or in no orbital, as between the atoms. Most metals' empty p shells aren't projected on, so their neighbours' counts and shares take in part of that weight.", "These states are calculated without spin–orbit coupling, which would split Hf 5d.", "The remaining notes are on the crystal's structure and ground state.", "r²SCAN puts the magnetic metals Cr, Fe and Co too low in energy beside many of their compounds, so one that has been made can seem unstable, most of all where that element is among its competing phases.", "r²SCAN can give a metal moments that are too large, or that the real one lacks, and can choose the wrong order."], "structure": {"cell": {"a": 5.195, "c": 12.655}, "sites": [["Hf", "6c", 0, 0, 0.3752], ["V", "9d", 0.5, 0, 0.5], ["Cr", "3a", 0, 0, 0]], "relaxed_in": "r²SCAN", "starting_structure": "a calculated one from the Alexandria database"}, "values": {"filled_shells": {"Hf 5d": {"electrons_per_atom": 3.1, "centre_eV": -1.36, "lower_mark_eV": -3.2, "upper_mark_eV": -0.2}, "V 3d": {"electrons_per_atom": 3.9, "centre_eV": -1.27, "lower_mark_eV": -2.9, "upper_mark_eV": -0.3}, "Cr 3d": {"electrons_per_atom": 5.1, "centre_eV": -1.55, "lower_mark_eV": -2.9, "upper_mark_eV": -0.4}}, "states_at_the_fermi_level_per_eV_per_atom": 1.38, "mean_states_per_eV_per_atom_in_ranges_from_the_fermi_level": {"−1.5 to 0 eV": 1.73, "−0.3 to 0 eV": 1.57, "0 to 0.3 eV": 0.98, "0 to 1.5 eV": 0.83}, "shares_at_the_fermi_level_percent": {"V 3d": 41, "Hf 5d": 33, "Cr 3d": 11, "the rest": 15}, "states_at_the_fermi_level_per_eV_per_atom_of_its_element": {"Hf 5d": 1.38, "V 3d": 1.13, "Cr 3d": 0.91}}, "ground_state": {"method": "r²SCAN", "program": "our DFT code", "energy_above_hull_meV_per_atom": 10, "magnetic_order": "ferrimagnetic"}, "notes_on_the_results": {"notes": ["Within 1.5 eV of the Fermi level the density of states, per eV and atom and averaged over about 0.1 eV, is highest (1.99) at −0.70 eV. It stays above half of that from −1.73 to +0.13 eV, which reaches beyond those 1.5 eV. Within 1.5 eV of the Fermi level it is lowest (0.41) at +0.70 eV."]}, "run_times": {"this_property": ["Our DFT code, r²SCAN single point with density of states (6 atoms, 9×9×9 k-mesh, 16×16×16 k-mesh for the density of states, spin-polarised): 38 s on 16 vCPUs (AMD EPYC)."]}}